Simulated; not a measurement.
{"formula": "Au3SnP7", "space_group": "P2_1/m", "property": "surface energy and band edges", "of": {"face": "(0 1 0)", "terminations": ["AuSnP, with Au at 1.66 Å beneath it as cut", "Au, with 2 P at 0.11 Å beneath it as cut"]}, "method": {"name": "r²SCAN on a slab, with HSE06 for the band edges that are marked so", "program": "dft", "known_error": "In our tests on ten faces, ionisation energies were on average 0.4 eV off in HSE06 and 0.8 in r²SCAN, and up to 1.1 and 1.7 too low (MgO), and seven faces' affinities 0.3 and 0.4 eV off on average, and up to 0.9 and 1.2; the surface energy is untested."}, "notes": ["The band edges given are the crystal's own.", "Broken P–P bonds may be left dangling, and a face that rebonds can have a far lower energy and other band edges.", "The surface stress is rough: in our test on one face of a metal, it went from 0.8 to 1.9 N/m with the mesh and the thickness.", "The cut breaks 2.6 Au–P (2.47 Å), 2.6 Au–Sn (2.83 Å), 2.6 P–P (2.21 Å) and 2.6 Sn–P (2.64 Å) bonds per nm², besides 2.6 Au–Au (2.95 Å) contacts, for the two new faces together.", "The slab's two sides differ, so its energy and stress are their means, and any pair of numbers is in the order of the terminations.", "The slab is bare and stoichiometric. A learned potential (PET-OMat) chose its cut and starting positions, from which r²SCAN relaxed it, with its middle held. A reconstruction may have been missed.", "The values leave out spin–orbit coupling."], "caution": "Some of these results are doubtful; see the notes after them.", "structure": {"cell": {"a": 6.331, "b": 11.06, "c": 6.449, "beta": 108.72}, "sites": [["Au", "2e", 0.0715, 0.25, 0.3157], ["Au", "4f", 0.3146, 0.6, 0.6881], ["Sn", "2e", 0.69, 0.25, 0.9585], ["P", "2e", 0.2635, 0.25, 0.7146], ["P", "4f", 0.1653, 0.0788, 0.8337], ["P", "4f", 0.2004, 0.5882, 0.2908], ["P", "4f", 0.2812, 0.0917, 0.195]], "relaxed_in": "r²SCAN", "starting_structure": "a calculated one from the Materials Project", "slab": {"atoms": 44, "thickness_A": 22.1, "surface_cell": {"a": 6.33, "b": 6.45, "gamma": 108.7}}}, "values": {"mean_surface_energy_J_per_m2": 0.78, "ionisation_energy_eV": [4.38, 5.34], "electron_affinity_eV": [4.25, 5.22], "ionisation_energy_hse06_eV": [4.49, 5.58], "electron_affinity_hse06_eV": [4.02, 5.11], "work_function_eV": [4.56, 5.52], "mean_tensile_surface_stress_averaged_over_directions_N_per_m": -0.1, "outer_atoms_move_out_from_slab_middle_A": [{"Au": -0.33, "Sn": -0.07, "P": 0.27}, {"Au": -0.47}]}, "ground_state": {"method": "r²SCAN", "program": "dft", "energy_above_hull_meV_per_atom": 0, "magnetic_order": "none"}, "notes_on_the_results": {"notes": ["The slab has no gap, because its faces have states of their own or charge passes between them. Moments or a larger reconstruction could open a gap and lower the energy.", "In the slab's middle the Fermi level lies 0.2 eV under the crystal's gap. In a thick crystal, charge would pass between the face and the inside and bend the bands, so the ionisation energy and the affinity may be too low by about as much.", "HSE06 was run on a mesh that is coarse for a slab with no gap, so its band edges are less sure.", "Another cut of this face gives 0.7 J/m².", "The remaining notes are on the crystal's structure and ground state.", "In r²SCAN, a gap as narrow as this crystal's is often half the real one, or less."]}, "run_times": {"this_property": ["The learned potential PET-OMat, first guess at the structure, which DFT may not use (22 atoms): 13 s on 4 vCPUs (AMD EPYC).", "The learned potential PET-OMat, screening and relaxations of candidate slabs, 3 runs (at most 128 atoms): from 73 s (1 face) to 5.7 min (13 faces) on 16 vCPUs (AMD EPYC), summing to 8.5 min.", "r²SCAN relaxation in a fixed cell, 12 runs (cell with vacuum): from 31 s (44 atoms, 8 k-points, 6 steps) to 3.0 min (88 atoms, 20 k-points, 5 steps) on 16 vCPUs (AMD EPYC), summing to 14 min.", "r²SCAN single point, 19 runs: from 12 s (22 atoms, 100 k-points) to 4.5 min (88 atoms, 48 k-points, cell with vacuum) on 16 vCPUs (AMD EPYC), summing to 20 min.", "r²SCAN single point with band energies, 2 runs (cell with vacuum): 97 s (66 atoms, 45 k-points, bands at 14 k-points) and 6.3 min (88 atoms, 48 k-points, bands at 17 k-points) on 16 vCPUs (AMD EPYC).", "r²SCAN single point with band energies, 2 runs (22 atoms, bands at 1 k-point): 22 s (48 k-points) and 25 s (40 k-points) on 4 vCPUs (AMD EPYC).", "HSE06 single point with band energies, 3 runs (22 atoms, 40 k-points): from 41 s (bands at 4 k-points) to 44 s (bands at 9 k-points) on 32 vCPUs (AMD EPYC), summing to 2.1 min.", "HSE06 single point, 4 runs (cell with vacuum): from 78 s (22 atoms, 16 k-points) to 3.9 min (44 atoms, 8 k-points) on 16 vCPUs (AMD EPYC), summing to 10 min.", "Together these used 17 vCPU-hours.", "These runs were for 4 cuts of its faces together."]}}